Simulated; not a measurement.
{"formula": "K3Zn2F7", "space_group": "I4/mmm", "property": "refractive index and optical absorption", "method": {"name": "r²SCAN by independent particles, moved to HSE06's gap, without excitons, local fields, phonons or spin–orbit coupling", "program": "dft", "known_error": "In our tests on 54 crystals with direct gaps over 1.2 eV, it missed the refractive index measured below the gap by 3% on average, while Abbe numbers were about a quarter too high, and absorption near the edge was often only half the measured."}, "notes": ["The onsets rest on HSE06's gap, which is too narrow in such halides, and leave out excitons, which lower a real edge and so take back part of that error. In our tests on five, that gap lay from 1.5 eV under the measured edge of absorption to 0.3 above it.", "Coordinates of k are in the reciprocal axes of the conventional cell.", "The remaining notes are on the crystal's structure and ground state.", "The gap of a halide in r²SCAN is typically 25 to 35% too narrow, by our tests."], "values": {"refractive_index_at_long_wavelengths": 1.45, "electronic_permittivity": 2.1, "refractive_index_at_589_nm": 1.46, "birefringence_at_long_wavelengths": 0.0, "birefringence_at_589_nm": 0.0, "abbe_number": 98, "onset_of_direct_absorption_at_1_per_μm_eV": 8.25, "onset_above_band_gap_eV": 1.62, "onset_of_direct_absorption_at_10_per_μm_eV": 8.61, "direct_absorption_at_589_nm_per_μm": 0, "efficiency_of_an_ideal_solar_cell_0.5_μm_thick_by_direct_absorption_percent": 0.0}, "structure": {"cell": {"a": 4.05, "c": 21.085}, "sites": [["K", "2a", 0, 0, 0], ["K", "4e", 0, 0, 0.1844], ["Zn", "4e", 0, 0, 0.4035], ["F", "2b", 0, 0, 0.5], ["F", "4e", 0, 0, 0.3083], ["F", "8g", 0, 0.5, 0.0949]], "relaxed_in": "r²SCAN", "starting_structure": "a measured one from the Crystallography Open Database"}, "ground_state": {"method": "r²SCAN", "program": "dft", "energy_above_hull_meV_per_atom": 0, "magnetic_order": "none"}, "notes_on_the_results": {"notes": ["Every transition is moved up by 1.66 eV, which makes the least direct gap 7.99 eV, as in HSE06. The band gap in HSE06 is 6.63 eV, and without phonons nothing is absorbed between the two.", "The transition across r²SCAN's least direct gap, at a point near k = (0.06, 0, 0), is weak: its Kane energy 2|p|²/m is 0.05 eV, as a mean over polarisations (0.00 across c and 0.14 along c). The first transition at that point whose mean Kane energy is 1 eV or more lies 0.53 eV higher.", "The polarisations' onsets lie close together: their spread, from where one reaches 1 per μm to where all do, is 0.06 eV.", "Up to 15 eV, the mean ε₂, smoothed, has peaks of 1.2 at 10.6 eV, 1.3 at 12.1 eV and 1.6 at 13.8 eV."]}, "run_times": {"this_property": ["HSE06 single point with band energies (12 atoms, 49 k-points, bands at 5 k-points): 14 s on 16 vCPUs (AMD EPYC).", "r²SCAN single point with independent-particle optics, 2 runs (12 atoms, 100 k-points): 8 s (1 k-point for the optics, 26 empty bands) and 1.7 min (40 empty bands) on 4 vCPUs (AMD EPYC).", "Together these used 11 vCPU-minutes."]}}